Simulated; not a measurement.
{"formula": "LaCoGe3", "space_group": "I4mm", "property": "relaxed structure and ground state", "method": {"name": "BEEF-vdW", "program": "VASP 6.6.1", "in_general": "The crystal is relaxed with density functional theory in VASP, a plane-wave PAW code, using BEEF-vdW, a nonlocal van der Waals functional that was trained on molecules, solids and surfaces, with spin. DFT starts from a learned potential's guess (PET-MAD or PET-OMat) where that lies near the starting structure, and from the starting structure too where the guess goes far. A few collinear magnetic orders are tried wherever a moment survives, and the relaxation keeps the starting symmetry unless such an order lowers it. All this is at 0 K, for perfectly ordered crystals, without zero-point energy, spin–orbit coupling or a Hubbard U. VASP gives the energies, forces and stresses, and our own optimiser moves the atoms and the cell, with the stress corrected for the finite cutoff."}, "values": {"volume_Å3_per_atom": 19.16, "density_g_per_cm3": 7.21, "formation_energy_eV_per_atom": -0.557, "band_gap_eV": 0.0, "magnetic_order": "none"}, "structure": {"cell": {"a": 4.386, "c": 9.958}, "sites": [["La", "2a", 0, 0, 0], ["Co", "2a", 0, 0, 0.3348], ["Ge", "2a", 0, 0, 0.5677], ["Ge", "4b", 0, 0.5, 0.2419]], "relaxed_in": "BEEF-vdW", "starting_structure": "a measured one from the Crystallography Open Database", "before_relaxation": {"space_group": "I4mm", "cell": {"a": 4.35, "c": 9.868}, "sites": [["La", "2a", 0, 0, 0], ["Co", "2a", 0, 0, 0.3361], ["Ge", "2a", 0, 0, 0.5659], ["Ge", "4b", 0, 0.5, 0.2353]]}}, "measured": ["Measured at an unlisted temperature: a = 4.350 Å and c = 9.868 Å (Pecharsky et al., Physical Review B 47, 11839, 1993; COD 1527923). The relaxed volume is 2.6% larger. In the measured cell, the relaxed fractional coordinates put every atom within 0.04 Å of its measured place."], "notes_on_the_results": {"notes": ["Relaxed LaCoGe₃: space group I4mm, 5 atoms in the primitive cell, 19.16 Å³ per atom, 7.21 g/cm³", "Neighbours: La has 12 Ge (4 at 3.17, 4 at 3.26 and 4 at 3.38 Å) and 5 Co (1 at 3.33 and 4 at 3.51 Å). Co has 5 Ge (1 at 2.32 and 4 at 2.38 Å) and 5 La (1 at 3.33 and 4 at 3.51 Å). Ge1 has 1 Co at 2.32 Å, 4 Ge at 2.80 Å and 4 La at 3.17 Å. Ge2 has 2 Co at 2.38 Å (134° apart), 6 Ge (2 at 2.80 and 4 at 3.10 Å) and 4 La (2 at 3.26 and 2 at 3.38 Å).", "Formation energy: −0.557 eV per atom, from double hcp La (space group P6_3/mmc), ferromagnetic hcp Co (space group P6_3/mmc) and Ge (space group Fd-3m).", "Magnetism: no moments. No lower state came from starting with parallel spins.", "Band gap (BEEF-vdW): none, so it is a metal. The density of states at the Fermi level, averaged over about 0.1 eV, is 0.41 per eV per atom."]}, "run_times": {"this_calculation": ["VASP, BEEF-vdW single point, 4 runs (5 atoms): from 36 s (245 k-points, light settings) to 87 s (245 k-points, spin-polarised, light settings) on 16 vCPUs, summing to 4.0 min.", "The learned potential PET-OMat, finite-difference Hessian to precondition DFT's relaxation (5 atoms): 7 s on 4 vCPUs (Intel Xeon).", "VASP, BEEF-vdW relaxation (5 atoms, 200 k-points, 3 steps): 2.5 min on 16 vCPUs (AMD EPYC).", "VASP, BEEF-vdW single point with band energies (5 atoms, 512 k-points, bands at 114 k-points): 2.7 min on 16 vCPUs (AMD EPYC).", "Together these used 2.4 vCPU-hours."]}}